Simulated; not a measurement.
{"formula": "CdSbO2Cl", "space_group": "P2_1/m", "property": "effective masses", "method": {"name": "r²SCAN without spin–orbit coupling or phonons, as the bare bands' conductivity masses, averaged over each edge's carriers at 300 K", "program": "The DFT code and BoltzTraP2 26.3.1", "known_error": "In our tests against HSE06 with spin–orbit coupling, r²SCAN's mean masses were 8% off for the electrons of 12 semiconductors and 13% off for the holes of nine, which were mostly too light."}, "notes": ["A carrier's mass is the harmonic mean over directions.", "The distance to the next band is the least at one k-point, among the states within 0.1 eV of the edge.", "Coordinates of k are in the reciprocal axes of the conventional cell.", "The remaining notes are on the crystal's structure and ground state.", "The gap in r²SCAN is typically 20 to 30% too narrow, by our tests."], "values": {"electron_mass_mₑ": 0.76, "electron_masses_by_direction_mₑ": {"at 6° from a": 0.54, "along b": 0.9, "at 6° from the normal to the ab plane": 1.0}, "electron_density_of_states_mass_mₑ": 0.76, "effective_density_of_conduction_states_at_300_K_per_cm3": 1.7e+19, "conduction_bottom_at": "zone-boundary point k = (0, 0, 0.5)", "distance_to_the_next_conduction_band_eV": 1.16, "hole_mass_mₑ": 1.6, "hole_masses_by_direction_mₑ": {"at 2° from [10−1]": 1.2, "along b": 1.3, "at 10° from [101]": 2.8}, "hole_density_of_states_mass_mₑ": 2.3, "effective_density_of_valence_states_at_300_K_per_cm3": 8.6e+19, "valence_top_at": "near k = (0.14, 0, 0.25)", "distance_to_the_next_valence_band_eV": 0.72}, "structure": {"cell": {"a": 6.164, "b": 3.975, "c": 7.629, "beta": 103.84}, "sites": [["Cd", "2e", 0.1863, 0.25, 0.4311], ["Sb", "2e", 0.1722, 0.25, 0.9084], ["O", "2e", 0.9599, 0.25, 0.084], ["O", "2e", 0.9859, 0.25, 0.6564], ["Cl", "2e", 0.5547, 0.25, 0.3276]], "relaxed_in": "r²SCAN", "starting_structure": "a calculated one, made by putting other elements into a structure from the Materials Project or the Crystallography Open Database and relaxing it with the learned potential PET-OMat"}, "ground_state": {"method": "r²SCAN", "program": "dft", "energy_above_hull_meV_per_atom": 0, "magnetic_order": "none"}, "run_times": {"this_property": ["r²SCAN single point with band energies, 2 runs (10 atoms, 48 k-points): 4 s (bands at 1 k-point) and 7 s (bands at 84 k-points) on 4 vCPUs (AMD EPYC).", "r²SCAN single point with band energies, 4 runs (10 atoms, 48 k-points): from 9 s (bands at 263 k-points) to 12 s (bands at 320 k-points) on 16 vCPUs (AMD EPYC), summing to 43 s.", "BoltzTraP2, band interpolation and Boltzmann transport (10 atoms, 2 bands, 591 irreducible k-points): 5 s on 4 vCPUs (AMD EPYC).", "Together these used 13 vCPU-minutes."]}}